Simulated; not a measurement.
{"film": "Ir", "face": "Ir(111)", "precursor": "Ir(Me-amd)(CO)2", "co_reactants": ["AlH3(N(CH3)3)"], "abbreviations": {"HMe-amd": "N,N'-dimethylacetamidine, C4H10N2", "Me-amd": "N,N'-dimethylacetamidinate, C4H9N2"}, "about": "A calculated cycle of thermal atomic layer deposition (ALD), in growth on one face of the film itself, so it says nothing of nucleation on another material. Its values are calculated, and use a measurement only where they say so. The precursor and the process may never have been tried, and volatility wasn't calculated. * marks an adsorbed species, (g) a gas and (s) a solid. Formulas show which atoms are joined, and no multiple bonds.", "caveat": "In rev-vdW-DF2's tests of this slab with Cl, CO and an adatom, a finer k-mesh than the energies' moved an energy of adsorption by up to 0.02 eV (1.0%), a wider cell (where the site was the same) by 0.05 eV (2.3%), and more held layers by 0.06 eV (2.9%), where the percentages are of those energies' mean size.", "series": ["Thermal ALD on Ir(111) with AlH3(N(CH3)3), in which the metal's precursor changes", "Thermal ALD on Ir(111) from Ir(Me-amd)(CO)2, in which the co-reactant changes", "Thermal ALD from Ir(Me-amd)(CO)2 and AlH3(N(CH3)3), in which the film or its face changes"], "conditions": "Ir(Me-amd)(CO)2 at 10 Pa for 2 s, then AlH3(N(CH3)3) at 100 Pa for 10 s, each followed by 5 s in vacuum.", "method": {"slab": "The slab was cut from the crystal at rev-vdW-DF2's lattice (a = 3.859 Å), and is 11.1 Å thick, with its lowest 67% of atoms held.", "dft": "Plane-wave PAW DFT in our DFT code. Each adsorbed fragment and each step was calculated alone on a slab about 11 to 14 Å wide. Learned potentials proposed poses and paths, and rev-vdW-DF2 gave the structures and the adsorbates' harmonic vibrations. r²SCAN+rVV10, optB88-vdW and RPBE are single points on those. optB88-vdW is close kin to rev-vdW-DF2, so their agreement shows little. RPBE has no dispersion, and can leave a molecule unbound on those structures, which acts as a false barrier to its landing, so its kinetics means little for bulky precursors.", "network": "The steps were listed by rule: the loss of each ligand, the scissions of small fragments, chosen transfers of H and of ligands, and the ways to volatile products. A step outside that list may be faster. A metal complex or silane that any of our cycles doses is taken only in the pose in which it lands, even where a step makes it on the face. Some have a form that is lower by 0.2 to about 2 eV, so such a step can be far too slow. A larger ligand breaks down only by the one or two routes that a rough search with the learned potential PET-MAD found easiest, and takes H in one order. That choice matters: for one Ru precursor, adding other cycles' carbon fragments cut the growth 7 to 600 times, and the precursor's own deposition thousands of times. The co-reactant by itself runs on all this cycle's steps, which depend on the precursor's ligands, so its own deposit, and whether growth counts as self-limited, can differ greatly between cycles on one face.", "rates": "Harmonic transition-state theory, on the adsorbates' own modes less a saddle's lowest, with those under 50 cm⁻¹ raised to that, and ideal gases with their full entropy. There's no tunnelling, and equivalent paths count once. Diffusion and a molecule's landing in its adsorbed state are assumed to have no barrier. An atom joins or leaves a solid, with no barrier, as a bare adatom. On a flat face a lone one usually lies well above the solid, so the last ligand may leave more easily at a real step or island. A metal atom can also do so with one of the face's O, as at a kink, and in a further run with one halogen. Either can give etching, which may or may not be real. Where DFT's layers of a compound film's own elements, or of Al or Zn, gather into islands, atoms also pass straight between those and the solids, which can speed etching as well as growth, though a step's values are a lone adatom's. Other atoms first have to leave theirs.", "simulation": "Our own mean-field rate equations, with 15 sites a nm² and nothing fitted to measurements, ran from the clean face for up to 100 cycles. Residues can go on building up for thousands, so even a growth that isn't marked as still changing may later fall, or stop. By-products never return, one with a metal, Si or B but no C or H leaves no faster than its vapour pressure in that functional allows (where it isn't also a reactant, and the calculated solids and 100 Pa of O2 can make it up; RPBE's is often many powers of ten above the others', and can give false etching), and the face keeps its structure. In a cycle, residues stay on top and block the face, and a solid that their chemical potentials favour is only noted. The precursor was also run by itself, on the steps that all its cycles on this face share, and once more with its metal's carbides, nitrides, oxides and phosphides free to grow and one atomic layer of the film within reach. Any carbon of its own can also become graphite, with no barrier, in a third such run, and in no other. In those three its own O, and its N except on a nitride, are crowded as its other fragments are. No other solid has a surface of its own, so the model can miss the growth of an oxide that ends a real window. The cycles ended sooner only where they repeated exactly, or were very slow to integrate. Any others are marked as still changing if their deposit varied by over 5% plus 0.005 atoms a nm² in the last 30, unless they swing. A swing's mean can depend on the time steps. Bare foreign adatoms that are under 1e-20 a site name no solid, unless the face also holds islands of them, or bare carbon chains.", "crowding": "A fragment's binding weakens as in DFT's layers of it, or of one with the same two or more atoms other than H, and steeply beyond the densest, which a small cell can make too sharp for a large ligand. Any other, and NH3, is raised by the layer's spreading pressure times its van der Waals footprint, and if it's volatile by at most its binding. Any attraction in DFT's layers is left out, unless single atoms gather into islands. A gas with a calculated vapour pressure counts as volatile above 1e-4 Pa, a sharp switch that can itself start or stop the growth. Only this cycle's own layers lend their curves, so another cycle on this face may crowd the same fragment differently. A molecule that may lie on top of the layer takes almost no room, so one that evaporates slowly can pile up past a layer. A metal complex's saddle is raised as its reactants are, and any other by the mean of its two sides. There are no hydrogen bonds between unlike species, so NH3 and H2O are hindered too much. In 5678 of our rev-vdW-DF2 calculations of a fragment or a saddle in a layer of another, made after this rule was chosen, the mean rise was 0.52 eV, and 0.80 eV by this rule, whose mean error was 0.50 eV (77% of the rises' mean size). 40% of those layers were of O, CO, Cl or F, and 75% on pure metals. A full layer can jam, since a step's products need their whole size in it, which can give a false lack of growth. Growth can be very sensitive to those sizes: making one residue 7% smaller cut one cycle's a hundredfold, and giving fragments that differ only in H their own sizes, in place of one, moved some onsets by over 200 K, in several functionals alike. The model also assumes that H crowds only H, that bare metal atoms crowd only each other, that a co-reactant's own O, N, halogen, Si, B, Al or Zn species crowd only each other (but for O beside a halide or oxide precursor), and that all the rest crowd each other. In DFT's layers those groups do crowd each other. The assumption stands in for a real layer's defects and for reactions on top of it, so the groups' amounts can add up to more than a real face holds. One further run has a single group. Where a layer was calculated in two cells, and its lone fragment binds more strongly in the wider one than in the narrower, that gain is left out, as is any smaller repulsion. Once off its Al, the alane's amine is crowded with the precursor's residues, on its own layer's curve, but is raised by at most its binding."}, "checks_against_measurements": ["This model missed our pass mark against published processes (70% of each outcome right, and temperatures within 50 K, better than guessing their median and 75% in order). So did an earlier version, whose cases guided its changes. It ran at its own doses, on flat faces, and is fitted to no case, but wasn't built blind to any. Growth counted, self-limited or not, at any temperature that the paper tried, unless one foreign solid stayed favoured. The figures are rev-vdW-DF2's. Its new cases are too few for a pass. Of 6 processes that grew the metal, it grew it in 3, but all of those are just old cases with one more dose. In 6 that grew an oxide or a nitride, it grew no metal, but nothing else either. For 7 precursors, its temperatures of decomposition were a mean 219 K from the published ones (42% of the absolute temperature; +162 K with its sign), or 120 K (23%; +40 K) if their carbon can become graphite, against 85 K for guessing their median. Many of the published ones are only upper bounds, and one is disputed. On the old cases, which are no test of the changes, it grew the metal in 19 of the 24 that did (RPBE in 4, and rev-vdW-DF2 in 2 if every adsorbate crowds every other), and wrongly in 3 of the 11 that didn't. It was off by 78 K (16%; +58 K) in 18 lowest reported temperatures of growth, against 47 K for guessing, and by 267 K (50%; +255 K) in 8 of decomposition, or 126 K (24%; +37 K) with graphite, against 86 K. Temperatures outside 50 to 650 °C count as those ends, and without graphite 9 of the 15 precursors didn't decompose below 650 °C. Most of the processes that grew the metal burn the ligands of Ru, Rh or Ir, and none confirms the model's growth from a chloride, or of a silicide or an aluminide.", "Against the tabulated enthalpies of 26 whole reactions of 12 precursors (halides, carbonyls and RuO₄), for each molecule of precursor, the mean absolute error was 1.57 eV (47% of the mean size) in rev-vdW-DF2, 1.59 (47%) in r²SCAN+rVV10, 1.94 (57%) in optB88-vdW and 1.76 (52%) in RPBE. Every one was too far uphill in every method, so the methods' spread doesn't show this error. VASP repeated three of them in all but RPBE, and was a further 0.05 to 0.36 eV uphill (2% to 13% of the error). In rev-vdW-DF2, 93 differences between them of over 0.3 eV (5.1 on average) were 15% off, and 95% had the right sign. So rev-vdW-DF2 missed our pass mark (0.5 eV and 15%). For 3 that burn two precursors' ligands, the mean absolute error was 5.53 eV (8.9% of the mean size) in rev-vdW-DF2, 4.46 (7.1%) in r²SCAN+rVV10, 5.67 (9.1%) in optB88-vdW and 4.88 (7.8%) in RPBE. So rev-vdW-DF2 missed our pass mark (the same).", "Against 15 barriers of small molecules on Ru, Rh, Ir and NiAl, derived from measurements (three are those of functionals that match molecular beams, one of them RPBE), the mean absolute error was 0.41 eV (46% of the mean size) in rev-vdW-DF2, 0.50 (55%) in r²SCAN+rVV10, 0.35 (39%) in optB88-vdW and 0.16 (18%) in RPBE. On average rev-vdW-DF2 put the 7 from the gas 0.56 eV (77%) too low, the 5 splittings on the surface 0.29 eV (31%) too low and the 3 recombinations 0.28 eV (22%) too high. In rev-vdW-DF2, 29 differences between them of over 0.2 eV (0.87 on average) were 58% off, and 86% had the right sign. So rev-vdW-DF2 missed our pass mark (0.2 eV and 25%, with differences under 50% off and 85% right in sign). RPBE met it. Trends between faces are barely tested. No measured case had a halogen, a precursor or a large ligand, or was on Mo or a silicide.", "Against 9 binding energies of H, O and small molecules on Ru, Rh and Ir, derived from measurements, the mean absolute error was 0.33 eV (29% of the mean size) in rev-vdW-DF2, 0.49 (43%) in r²SCAN+rVV10, 0.33 (29%) in optB88-vdW and 0.29 (25%) in RPBE. In rev-vdW-DF2, all of them were too strong. RPBE's error is mostly that of NH₃ and two alkanes, which it binds too weakly or not at all. In rev-vdW-DF2, 7 differences between them of over 0.2 eV (0.61 on average) were 25% off, and 100% had the right sign. So rev-vdW-DF2 missed our pass mark (0.2 eV and 25%, with differences under 50% off and 85% right in sign). Trends between faces are barely tested. No measured case had a halogen, a precursor or a large ligand, or was on Mo or a compound."], "this_network": {"fragments": 105, "steps": {"with a saddle": 154, "with an estimated top": 2, "dropped, since a fragment of theirs falls apart by itself": 2}, "layers": 19}, "how_steps_are_given": "Each functional's list is the reaction energy and the barrier (electronic, in eV), and log10 of the rate constant per second at 200, 300 and 400 °C. All are for the bare face, and count from reactants that lie apart, so crowding changes them. A rate is the constant times each reactant's coverage, and a landing's is for one site at its dose's pressure. The bonds and the prefactor are rev-vdW-DF2's, and the prefactor goes with the electronic barrier at 300 °C. The lists of fastest steps rank only scissions, chosen transfers and desorption, and not additions or most other reverse steps, which may be faster.", "cycle": {"simulation": "rev-vdW-DF2's at 175 °C", "outcome": "unlimited growth, off the film's composition, with solid AlN favoured; the co-reactant by itself, from the clean face, goes on depositing its own metal", "its last cycle's balance for each Ir atom, to two figures, without traces but with side reactions, which an endless supply of gas can make huge": "Ir(Me-amd)(CO)2(g) + 16 AlH3(N(CH3)3)(g) → 16 Al(s) + Ir(s) + 0.91 CH3NC(CH3)NCH2(g) + 16 N(CH3)3(g) + 0.12 CH3CN(g) + 0.13 HCN(g) + 2 CO(g) + 25 H2(g)", "doubt": "For its gases to leave at 175 °C, the model's crowding has to weaken their binding: CH3NC(CH3)NCH2's by at least 1.4 eV. On a real face they may stay, or react in another way.", "route": "One closed route along that cycle's net flows, for one unit of Ir. Others run beside it, so its net reaction needn't be the balance. On balance this route takes up no AlH3(N(CH3)3).", "net": {"reaction": "Ir(Me-amd)(CO)2(g) → Ir(s) + CH3NC(CH3)NCH2(g) + 2 CO(g) + 1/2 H2(g)", "electronic energy, and free energy at 200, 300 and 400 °C with each gas at 1 bar, in eV": {"rev-vdW-DF2": [2.55, 0.64, 0.3, -0.04], "r²SCAN+rVV10": [2.72, 0.8, 0.46, 0.12], "optB88-vdW": [2.55, 0.63, 0.29, -0.05], "RPBE": [2.53, 0.61, 0.27, -0.07]}, "agreement": "The functionals agree on the sign at 300 °C, where they differ by up to 0.19 eV, or 58% of its mean size.", "by_other_methods": {"about": "Enthalpy at 298 K, partly from measurement. The gases and the solid's free atoms are in each method, in Gaussians, with rev-vdW-DF2's vibrations. The atoms condense by their elements' measured enthalpies of sublimation (CRC Handbook, 2000), and a compound forms from its elements in rev-vdW-DF2. It has no spin–orbit coupling, whose lowering of a heavy atom would put deposition further downhill. No rate or simulation uses it. Against the tabulated enthalpies of 12 reductions of gaseous halides and oxides by H₂, the mean absolute error was 0.46 eV (20% of the mean size) in ωB97M-V, 0.55 (23%) in ωB97M(2) and 0.35 (15%) in CCSD(T). So ωB97M-V missed our pass mark (0.5 eV and 15%). On the 26 reactions by which the slabs' methods were checked, the mean absolute error was 0.72 eV (21% of the mean size) in ωB97M-V, 0.85 (25%) in ωB97M(2) and 0.32 (9.4%) in CCSD(T). On the 3 that burn ligands, the mean absolute error was 1.68 eV (2.7% of the mean size) in ωB97M-V, 1.68 (2.7%) in ωB97M(2) and 0.32 (2.1%) in CCSD(T) (on the 1 that gave a value). No scored case had Rh or Ir.", "enthalpy_at_25_°C_eV": {"CCSD(T)": 2.01, "ωB97M-V": 1.7, "ωB97M(2)": 2.52}}}, "doses": [{"dose": "Ir(Me-amd)(CO)2", "sum": "Al(s) + Ir(Me-amd)(CO)2(g) → Ir(s) + AlH* + CH3NC(CH3)NCH2(g) + 2 CO(g)", "steps": [{"step": "Ir(Me-amd)(CO)2(g) → Ir(Me-amd)(CO)2*", "rev-vdW-DF2": [-3.39, 0.0, 3.6, 3.6, 3.6], "r²SCAN+rVV10": [-3.96, 0.0, 3.6, 3.6, 3.6], "optB88-vdW": [-3.36, 0.0, 3.6, 3.6, 3.6], "RPBE": [-1.46, 0.0, 3.6, 3.6, 3.6]}, {"step": "Ir(Me-amd)(CO)2* → Ir(CH3NC(CH3)NCH2)(CO)2* + H*", "rev-vdW-DF2": [-0.35, 0.47, 6.1, 6.7, 7.1], "r²SCAN+rVV10": [-0.49, 0.4, 6.9, 7.3, 7.6], "optB88-vdW": [-0.21, 0.52, 5.6, 6.3, 6.8], "RPBE": [0.4, 1.27, -2.5, -0.4, 1.1], "bonds_at_the_saddle": "C–H 1.64 Å", "log10_prefactor": 10.8}, {"step": "Ir(CH3NC(CH3)NCH2)(CO)2* → Ir(CO)2* + CH3NC(CH3)NCH2*", "rev-vdW-DF2": [-0.12, 0.28, 9.3, 9.9, 10.2], "r²SCAN+rVV10": [-0.11, 0.29, 9.2, 9.7, 10.1], "optB88-vdW": [-0.2, 0.27, 9.4, 10.0, 10.3], "RPBE": [-0.58, 0.25, 9.6, 10.1, 10.5], "bonds_at_the_saddle": "Ir–C 2.21 Å", "log10_prefactor": 12.3}, {"step": "CH3NC(CH3)NCH2* → CH3NC(CH3)NCH2(g)", "rev-vdW-DF2": [3.32, 3.32, -14.9, -9.0, -4.8], "r²SCAN+rVV10": [3.77, 3.77, -19.8, -13.0, -8.2], "optB88-vdW": [3.23, 3.23, -13.9, -8.1, -4.1], "RPBE": [1.62, 1.62, 3.2, 6.0, 8.0], "log10_prefactor": 20.2}, {"step": "Ir(CO)2* → Ir(CO)* + CO*", "rev-vdW-DF2": [-0.04, 0.29, 9.3, 9.8, 10.2], "r²SCAN+rVV10": [-0.11, 0.22, 10.0, 10.4, 10.7], "optB88-vdW": [-0.03, 0.3, 9.2, 9.7, 10.1], "RPBE": [0.04, 0.43, 7.8, 8.6, 9.2], "bonds_at_the_saddle": "Ir–C 2.98 Å", "log10_prefactor": 12.4}, {"step": "Ir(CO)* → Ir* + CO*", "rev-vdW-DF2": [0.11, 0.48, 7.4, 8.2, 8.8], "r²SCAN+rVV10": [0.08, 0.45, 7.6, 8.4, 9.0], "optB88-vdW": [0.12, 0.52, 6.9, 7.9, 8.5], "RPBE": [0.26, 0.73, 4.7, 6.0, 7.0], "bonds_at_the_saddle": "Ir–C 2.27 Å", "log10_prefactor": 12.4}, {"step": "CO* → CO(g)", "times": "2", "rev-vdW-DF2": [2.18, 2.18, -6.5, -2.7, 0.0], "r²SCAN+rVV10": [2.43, 2.43, -9.2, -4.8, -1.8], "optB88-vdW": [2.13, 2.13, -6.0, -2.3, 0.4], "RPBE": [1.8, 1.8, -2.5, 0.7, 2.9], "log10_prefactor": 16.5}, {"step": "Al(s) → Al*", "reaction_energy_eV": {"rev-vdW-DF2": -1.25, "r²SCAN+rVV10": -1.29, "optB88-vdW": -1.3, "RPBE": -0.91}}, {"step": "Al* + H* → AlH*", "rev-vdW-DF2": [0.03, 11.6, 11.9, 12.0], "r²SCAN+rVV10": [0.06, 0.18, 11.5, 11.8, 12.0], "optB88-vdW": [-0.03, 0.19, 11.3, 11.6, 11.9], "RPBE": [-0.13, 11.6, 11.9, 12.0], "bonds_at_the_saddle": "Al–H 2.77 Å", "log10_prefactor": 13.3}, {"step": "Ir* → Ir(s)", "reaction_energy_eV": {"rev-vdW-DF2": -1.83, "r²SCAN+rVV10": -1.93, "optB88-vdW": -1.73, "RPBE": -1.72}}]}, {"dose": "AlH3(N(CH3)3)", "sum": "AlH* → Al(s) + 1/2 H2(g)", "steps": [{"step": "AlH* → Al* + H*", "rev-vdW-DF2": [-0.03, 11.6, 11.9, 12.1], "r²SCAN+rVV10": [-0.06, 0.12, 11.8, 12.0, 12.2], "optB88-vdW": [0.03, 0.22, 10.8, 11.2, 11.4], "RPBE": [0.13, 0.3, 9.9, 10.5, 10.9], "bonds_at_the_saddle": "Al–H 2.77 Å", "log10_prefactor": 13.1}, {"step": "2 H* → H2*", "times": "1/2", "rev-vdW-DF2": [0.96, 1.01, 4.0, 6.0, 7.3], "r²SCAN+rVV10": [1.18, 1.19, 2.2, 4.4, 6.0], "optB88-vdW": [0.88, 0.95, 4.7, 6.5, 7.8], "RPBE": [0.77, 0.93, 4.9, 6.7, 7.9], "bonds_at_the_saddle": "H–H 0.76 Å", "log10_prefactor": 14.9}, {"step": "H2* → H2(g)", "times": "1/2", "rev-vdW-DF2": [0.05, 0.05, 11.1, 11.0, 11.0], "r²SCAN+rVV10": [0.06, 0.06, 11.0, 10.9, 10.9], "optB88-vdW": [0.06, 0.06, 11.0, 10.9, 10.9], "RPBE": [-0.02, 0.0, 11.8, 11.6, 11.5], "log10_prefactor": 11.4}, {"step": "Al* → Al(s)", "reaction_energy_eV": {"rev-vdW-DF2": 1.25, "r²SCAN+rVV10": 1.29, "optB88-vdW": 1.3, "RPBE": 0.91}}]}]}, "competing_reactions": {"fastest_steps_of_each_reactant_and_ligand": {"Ir(Me-amd)(CO)2*": [{"step": "Ir(Me-amd)(CO)2* → Ir(Me-amd)(CO)* + CO*", "rev-vdW-DF2": [-0.36, 0.07, 8.9, 9.0, 9.0], "r²SCAN+rVV10": [-0.52, 0.0, 10.0, 9.9, 9.8], "optB88-vdW": [-0.37, 8.1, 8.3, 8.4], "RPBE": [0.11, 0.82, 0.9, 2.3, 3.4], "bonds_at_the_saddle": "Ir–C 2.39 Å", "log10_prefactor": 9.5}, {"step": "Ir(Me-amd)(CO)2* → Ir(CO)2* + Me-amd*", "note": "Its top is the highest of several saddles.", "rev-vdW-DF2": [-0.12, 0.31, 7.0, 7.6, 8.0], "r²SCAN+rVV10": [0.24, 7.7, 8.2, 8.5], "optB88-vdW": [-0.16, 0.33, 6.8, 7.4, 7.9], "RPBE": [-0.07, 0.81, 1.7, 3.2, 4.3], "bonds_at_the_saddle": "Ir–N 2.21 Å", "log10_prefactor": 10.3}, {"step": "Ir(Me-amd)(CO)2* → Ir(CH3NC(CH3)NCH2)(CO)2* + H*", "values": "as above"}, {"step": "Ir(Me-amd)(CO)2* → Ir(Me-amd)(CO)2(g)", "rev-vdW-DF2": [3.39, 3.39, -16.7, -10.5, -6.2], "r²SCAN+rVV10": [3.96, 3.96, -22.7, -15.5, -10.4], "optB88-vdW": [3.36, 3.36, -16.3, -10.2, -6.0], "RPBE": [1.46, 1.46, 3.9, 6.5, 8.3], "log10_prefactor": 19.3}], "AlH3(N(CH3)3)*": [{"step": "AlH3(N(CH3)3)* → AlH2(N(CH3)3)* + H*, with no saddle by assumption", "note": "Many starts of AlH3(N(CH3)3)* fell apart as they relaxed on the learned potential PET-MAD, so the simulation lets it split and rejoin with no saddle, beside any path that has one. DFT didn't test that.", "reaction_energy_eV": {"rev-vdW-DF2": -0.08, "r²SCAN+rVV10": -0.05, "optB88-vdW": -0.09, "RPBE": -0.1}}, {"step": "AlH3(N(CH3)3)* → AlH2(N(CH3)3)* + H*", "rev-vdW-DF2": [-0.08, 0.11, 12.3, 12.5, 12.6], "r²SCAN+rVV10": [-0.05, 12.0, 12.2, 12.4], "optB88-vdW": [-0.09, 0.13, 12.2, 12.4, 12.5], "RPBE": [-0.1, 0.12, 12.3, 12.5, 12.6], "bonds_at_the_saddle": "Al–H 2.64 Å", "log10_prefactor": 13.5}, {"step": "AlH3(N(CH3)3)* → AlH3* + N(CH3)3*", "note": "Its top isn't a converged saddle, but is held where a learned potential's was.", "rev-vdW-DF2": [0.21, 1.79, -3.8, -0.7, 1.5], "r²SCAN+rVV10": [0.28, 2.0, -6.0, -2.5, 0.0], "optB88-vdW": [0.15, 1.77, -3.6, -0.5, 1.7], "RPBE": [0.62, 1.56, -1.4, 1.4, 3.3], "log10_prefactor": 15.1}, {"step": "AlH3(N(CH3)3)* → AlH3(N(CH3)3)(g)", "rev-vdW-DF2": [4.49, 4.49, -29.5, -21.4, -15.7], "r²SCAN+rVV10": [5.29, 5.29, -38.0, -28.4, -21.7], "optB88-vdW": [4.27, 4.27, -27.2, -19.5, -14.1], "RPBE": [3.33, 3.33, -17.1, -11.2, -7.0], "log10_prefactor": 18.1}], "Me-amd*": [{"step": "Me-amd* → CH3NC(CH3)NCH2* + H*", "rev-vdW-DF2": [-0.35, 0.68, 7.0, 8.0, 8.8], "r²SCAN+rVV10": [-0.44, 0.63, 7.5, 8.5, 9.2], "optB88-vdW": [-0.25, 0.82, 5.5, 6.8, 7.7], "RPBE": [-0.11, 0.92, 4.4, 5.9, 7.0], "bonds_at_the_saddle": "C–H 1.41 Å", "log10_prefactor": 14.0}], "CO*": [{"step": "CO* → CO(g)", "values": "as above"}, {"step": "CO* → C* + O*", "rev-vdW-DF2": [1.25, 3.12, -20.5, -14.8, -10.8], "r²SCAN+rVV10": [1.18, 3.24, -21.8, -15.9, -11.8], "optB88-vdW": [1.36, 3.23, -21.7, -15.8, -11.7], "RPBE": [1.66, 3.49, -24.5, -18.1, -13.6], "bonds_at_the_saddle": "C–O 1.82 Å", "log10_prefactor": 12.6}], "N(CH3)3*": [{"step": "N(CH3)3* → CH3N(CH2)CH3* + H*", "rev-vdW-DF2": [-0.29, 0.77, 5.8, 7.1, 7.9], "r²SCAN+rVV10": [-0.38, 0.73, 6.3, 7.4, 8.3], "optB88-vdW": [-0.23, 0.88, 4.7, 6.1, 7.1], "RPBE": [-0.16, 0.9, 4.5, 6.0, 7.0], "bonds_at_the_saddle": "C–H 1.43 Å", "log10_prefactor": 13.8}, {"step": "N(CH3)3* → N(CH3)3(g)", "rev-vdW-DF2": [1.42, 1.42, 3.2, 5.6, 7.3], "r²SCAN+rVV10": [1.71, 1.71, 0.1, 3.0, 5.1], "optB88-vdW": [1.47, 1.47, 2.7, 5.2, 6.9], "RPBE": [0.16, 0.16, 13.0, 13.1, 13.1], "log10_prefactor": 18.1}]}, "the_precursor_alone": {"about": "One dose and purge of the precursor on the clean face at 400 °C, in rev-vdW-DF2's simulation.", "gases_given_off_less_taken_up_per_nm2": {"CO(g)": 350, "Ir(Me-amd)(CO)2(g)": -180, "H2(g)": 150, "CH3NC(CH3)NCH2(g)": 140, "HCN(g)": 39, "CH3CN(g)": 38, "C2H2(g)": 16}, "left_on_each_nm2": {"C*": 3.0, "CH*": 1.3, "C2*": 1.0, "CHC*": 0.31}, "one_of_its_routes": "Ir(Me-amd)(CO)2(g) → Ir(s) + CH3NC(CH3)NCH2(g) + 2 CO(g) + 1/2 H2(g)", "steps": [{"step": "Ir(Me-amd)(CO)2(g) → Ir(Me-amd)(CO)2*", "values": "as above"}, {"step": "Ir(Me-amd)(CO)2* → Ir(Me-amd)(CO)* + CO*", "values": "as above"}, {"step": "Ir(Me-amd)(CO)* → Ir(Me-amd)* + CO*", "rev-vdW-DF2": [0.04, 0.57, 8.9, 9.9, 10.7], "r²SCAN+rVV10": [0.1, 0.67, 7.8, 9.1, 10.0], "optB88-vdW": [0.02, 0.54, 9.3, 10.3, 11.0], "RPBE": [-0.7, 0.0, 13.0, 13.1, 13.1], "bonds_at_the_saddle": "Ir–C 2.47 Å", "log10_prefactor": 15.0}, {"step": "Ir(Me-amd)* → Ir* + Me-amd*", "rev-vdW-DF2": [0.26, 0.58, 4.8, 5.9, 6.6], "r²SCAN+rVV10": [0.22, 0.55, 5.0, 6.0, 6.8], "optB88-vdW": [0.27, 0.55, 5.0, 6.0, 6.8], "RPBE": [0.82, 1.25, -2.4, -0.1, 1.6], "bonds_at_the_saddle": "Ir–N 2.60 Å", "log10_prefactor": 10.9}, {"step": "Me-amd* → CH3NC(CH3)NCH2* + H*", "values": "as above"}, {"step": "CH3NC(CH3)NCH2* → CH3NC(CH3)NCH2(g)", "values": "as above"}, {"step": "CO* → CO(g)", "times": "2", "values": "as above"}, {"step": "2 H* → H2*", "times": "1/2", "values": "as above"}, {"step": "H2* → H2(g)", "times": "1/2", "values": "as above"}, {"step": "Ir* → Ir(s)", "values": "as above"}]}, "by_thermodynamics": {"about": "Each reactant's most favourable overall reaction by itself or with the film, whatever its rate, among the calculated solids and this network's gases, by rev-vdW-DF2's free energy at 300 °C.", "Ir(Me-amd)(CO)2": {"reaction": "Ir(Me-amd)(CO)2(g) → Ir(s) + 11/4 C(s) + CO2(g) + N2(g) + 9/4 CH4(g)", "electronic energy, and free energy at 200, 300 and 400 °C with each gas at 1 bar, in eV": {"rev-vdW-DF2": [-2.71, -4.66, -5.02, -5.37], "r²SCAN+rVV10": [-2.84, -4.79, -5.15, -5.5], "optB88-vdW": [-2.67, -4.62, -4.98, -5.33], "RPBE": [-2.54, -4.49, -4.85, -5.2]}, "agreement": "The functionals agree on the sign at 300 °C, where they differ by up to 0.30 eV, or 6% of its mean size."}, "AlH3(N(CH3)3)": {"reaction": "AlH3(N(CH3)3)(g) → AlN(s) + 3 CH4(g)", "electronic energy, and free energy at 200, 300 and 400 °C with each gas at 1 bar, in eV": {"rev-vdW-DF2": [-4.87, -5.97, -6.21, -6.44], "r²SCAN+rVV10": [-5.29, -6.39, -6.63, -6.86], "optB88-vdW": [-4.94, -6.04, -6.27, -6.5], "RPBE": [-4.98, -6.09, -6.32, -6.55]}, "agreement": "The functionals agree on the sign at 300 °C, where they differ by up to 0.42 eV, or 7% of its mean size."}}, "decomposition_in_the_gas": {"method": "Single points in Gaussian bases in our DFT code, on PBE0-D3(BJ) structures, for the single steps that a search with the learned potential OrbMol-v2 found likeliest. Saddles have transition-state theory's rates, and bonds that break without one a ceiling, from rejoining at every collision. The rates are for 10 Pa of the vapour in 100 Pa of N2, and are forward ones alone, so less is lost where the products rejoin. Surfaces, chains and routes of several steps aren't counted, and can be far faster. Against 5 measured rates of silanes' and aluminium alkyls' eliminations at high pressure, the rates were off by a mean factor of 18.1 in ωB97M-V, 19.8 in PBE0-D3(BJ) and 86.0 in r²SCAN-D4. As free-energy barriers, in ωB97M-V, 8 differences between them of over 0.2 eV (0.68 on average) were 29% off, and 100% had the right sign. So ωB97M-V missed our pass mark (tenfold, with differences under 50% off and 85% right in sign). No transition metal's rate was checked, nor the slowing at low pressure. These rates aren't in the simulation.", "Ir(Me-amd)(CO)2": {"fastest_at_400_°C": "Ir(Me-amd)(CO)2 → Ir(Me-amd)(CO) + CO", "log10 of a ceiling on the calculated channels' forward rate per second at 200, 300 and 400 °C": {"ωB97M-V": [-10.6, -5.5, -1.9], "PBE0-D3(BJ)": [-13.8, -8.2, -4.2], "r²SCAN-D4": [-14.9, -9.1, -5.0], "ωB97M(2)": [-12.5, -7.1, -3.3], "CCSD(T)": [-11.4, -6.2, -2.5]}}, "AlH3(N(CH3)3)": {"fastest_at_400_°C": "AlH3(N(CH3)3) → AlH3 + N(CH3)3", "log10 of a ceiling on the calculated channels' forward rate per second at 200, 300 and 400 °C": {"ωB97M-V": [2.3, 4.2, 5.3], "PBE0-D3(BJ)": [2.3, 4.2, 5.3], "r²SCAN-D4": [2.0, 4.1, 5.2], "ωB97M(2)": [2.2, 4.2, 5.3], "CCSD(T)": [2.1, 4.1, 5.3]}}}}, "simulated_growth": {"about": "Simulated every 25 °C. Growth is the metal's atoms a nm² in the last cycle, and counts from 0.15. It's unlimited, as in chemical vapour deposition, if it's over 30 or if a dose of the precursor by itself still deposits over a quarter as much after 200 to 1,900 s of it, on the shared steps, which lack any traps or routes that this cycle's add. That deposit may then still be changing, by tenfold or more. What one reactant deposits otherwise is named at about that share, and etching is a net loss of the metal. Such rates assume an endless supply of gas. Self-limited growth needn't be saturated, since the cycle may clear the residues that stop a reactant by itself. A window is where growth is self-limited, the metal's share of the deposit is within 9 at.% of the film's, the precursor doesn't go on depositing with its residues, and no foreign solid is named. One is named only if it's favoured at the end of every dose (in unlimited growth, of the precursor's), among the elements and the incomplete set of compounds, nearly all binary, that were calculated. The face also has to hold over one atom a nm² of each of its foreign elements, even if only in whole ligands, so a solid may be favoured within a window too. Of several, the one that gains most for each of its atoms is named, though another may be more stable. Where the cycles swing, and no solid passes that test in all of them, one that passes it in over half of them is named. All four functionals put every checked deposition from a halide, a carbonyl or RuO4 too far uphill, by about half of its enthalpy's mean size, so a lack of growth, or etching, may be false even where they agree.", "doubt": "The precursor's carbon has no sink in the model's main runs, so any that stays shuts the face, and limits the growth by assumption. A lack of deposition by the precursor alone, or a window's upper end, is therefore no sign that it's stable. In the other limit, if its carbon can also become graphite with no barrier, which may be too easy, the precursor alone first goes on depositing at 175 °C in rev-vdW-DF2. Only bare C atoms and chains become graphite, so any other fragments can jam the face, and delay that by over 100 K. At 225 °C in r²SCAN+rVV10 the cycles don't settle, but swing, and their mean is given. Such swings need the model's uniform layer, and may not be real.", "rev-vdW-DF2": {"outcomes": {"50 to 125 °C": "no growth of Ir, with solid C favoured", "150 °C": "no growth of Ir, with solid C favoured; the co-reactant by itself, from the clean face, goes on depositing its own metal", "175 °C": "unlimited growth, off the film's composition, with solid AlN favoured; the co-reactant by itself, from the clean face, goes on depositing its own metal", "200 °C": "growth, off the film's composition, with solid C favoured; the co-reactant by itself, from the clean face, goes on depositing its own metal", "225 to 300 °C": "the cycles deposit an excess of the co-reactant's metal, off the film's composition, with solid IrAl favoured; the co-reactant by itself, from the clean face, goes on depositing its own metal", "325 °C": "unlimited growth, off the film's composition, with solid AlN favoured; the co-reactant by itself, from the clean face, goes on depositing its own metal", "350 to 550 °C": "unlimited growth, off the film's composition, with solid C favoured; the co-reactant by itself, from the clean face, goes on depositing its own metal", "575 to 650 °C": "unlimited growth, off the film's composition, with solid AlN favoured; the co-reactant by itself, from the clean face, goes on depositing its own metal"}, "°C": [100, 150, 200, 250, 300, 350, 400], "Ir in a cycle": [0.019, 0.066, 0.81, 4.4, 25, 150, 690], "Al in a cycle": [0, 0.62, 20, 360, 4400, 34000, 200000], "Ir from the precursor alone, with no sink for its carbon": [0.025, 0.022, 0.056, 0.21, 2.4, 26, 170], "Ir from the precursor alone, if its residues can form solids, and its carbon graphite, with no barrier": [0.025, 0.026, 0.55, 5.0, 35, 300, 1600], "atoms from AlH3(N(CH3)3) alone, in one dose after a long exposure of the clean face": [0, 0.65, 20, 370, 4400, 34000, 200000], "still_changing_in_the_last_cycle": "200 °C", "C left in broken ligands by its first dose": [7.5, 12, 14, 8.9, 11, 11, 7.0], "at_150_°C_where_the_cycles_give_no_growth": {"left_on_each_nm2": {"Al*": 16, "Al(N(CH3)3)*": 3.3, "CHNC(CH3)NC*": 3.2, "AlH*": 0.2}, "most_limiting_step": "Ir(Me-amd)(CO)2* → Ir(CH3NC(CH3)NCH2)(CO)2* + H*, in the dose and purge of Ir(Me-amd)(CO)2. Its barrier on the bare face is 0.47 eV. Made ten times faster both ways, it raises the growth a few cycles later from 0.066 to 0.25, the most of 10 tried that pile up no residue. Over the last 20 of 200 more cycles the mean growth is 0.23 with that haste, and 0.072 without."}}, "r²SCAN+rVV10": {"outcomes": {"50 °C": "no growth of Ir, with solid IrAl favoured", "75 to 175 °C": "no growth of Ir, with solid C favoured", "200 °C": "unlimited growth, off the film's composition, with solid AlN favoured; the co-reactant by itself, from the clean face, goes on depositing its own metal", "225 to 250 °C": "growth, off the film's composition, with solid C favoured; the co-reactant by itself, from the clean face, goes on depositing its own metal", "275 °C": "growth, off the film's composition, with solid IrAl favoured; the co-reactant by itself, from the clean face, goes on depositing its own metal", "300 to 350 °C": "the cycles deposit an excess of the co-reactant's metal, off the film's composition, with solid IrAl favoured; the co-reactant by itself, from the clean face, goes on depositing its own metal", "375 to 650 °C": "unlimited growth, off the film's composition, with solid AlN favoured; the co-reactant by itself, from the clean face, goes on depositing its own metal"}, "°C": [100, 150, 200, 250, 300, 350, 400], "Ir in a cycle": [0.0077, 0.016, 0.88, 4.0, 22, 130], "Al in a cycle": [0, 0, 0.3, 5.2, 79, 840, 6500], "Ir from the precursor alone, with no sink for its carbon": [0.0091, 0.0076, 0.072, 0.11, 0.45, 3.7, 28], "Ir from the precursor alone, if its residues can form solids, and its carbon graphite, with no barrier": [0.0091, 0.008, 0.12, 1.4, 6.5, 52, 450], "atoms from AlH3(N(CH3)3) alone, in one dose after a long exposure of the clean face": [0, 0, 0.21, 5.7, 79, 840, 6500], "still_changing_in_the_last_cycle": "200 °C", "where_the_layer_swings_from_cycle_to_cycle_so_that_the_last_ones'_mean_is_given": "225 °C", "C left in broken ligands by its first dose": [8.1, 9.5, 15, 13, 7.8, 12, 8.5], "at_175_°C_where_the_cycles_give_no_growth": {"left_on_each_nm2": {"Al*": 4.0, "CHNC(CH3)NC*": 3.6, "Al(N(CH3)3)*": 3.4, "CH*": 0.2}, "most_limiting_step": "Ir(Me-amd)(CO)2* → Ir(CH3NC(CH3)NCH2)(CO)2* + H*, in the dose and purge of Ir(Me-amd)(CO)2. Its barrier on the bare face is 0.40 eV. Made ten times faster both ways, it raises the growth a few cycles later from 0.058 to 0.18, the most of 16 tried that pile up no residue. Over the last 20 of 200 more cycles the mean growth is 0.18 with that haste, and 0.058 without."}}, "optB88-vdW": {"outcomes": {"50 to 100 °C": "no growth of Ir, with solid C favoured", "125 °C": "no growth of Ir, with solid IrAl favoured; the co-reactant by itself, from the clean face, goes on depositing its own metal", "150 °C": "the cycles deposit an excess of the co-reactant's metal, with solid C favoured; the co-reactant by itself, from the clean face, goes on depositing its own metal", "175 °C": "unlimited growth, off the film's composition, with solid AlN favoured; the co-reactant by itself, from the clean face, goes on depositing its own metal", "200 to 250 °C": "the cycles deposit an excess of the co-reactant's metal, off the film's composition, with solid IrAl favoured; the co-reactant by itself, from the clean face, goes on depositing its own metal", "275 °C": "unlimited growth, off the film's composition, with solid AlN favoured; the co-reactant by itself, from the clean face, goes on depositing its own metal", "300 to 650 °C": "unlimited growth, off the film's composition, with solid C favoured; the co-reactant by itself, from the clean face, goes on depositing its own metal"}, "°C": [100, 150, 200, 250, 300, 350, 400], "Ir in a cycle": [0.052, 0.11, 3.2, 18, 90, 360, 980], "Al in a cycle": [0, 1.2, 41, 740, 8400, 62000, 350000], "Ir from the precursor alone, with no sink for its carbon": [0.03, 0.064, 0.26, 1.4, 19, 120, 400], "Ir from the precursor alone, if its residues can form solids, and its carbon graphite, with no barrier": [0.03, 0.079, 0.9, 8.7, 76, 370, 1100], "atoms from AlH3(N(CH3)3) alone, in one dose after a long exposure of the clean face": [0, 1.6, 42, 750, 8400, 62000, 350000], "still_changing_in_the_last_cycle": "100 to 125 and 200 °C", "earlier_cycles_that_did_grow_where_the_last_doesn't,_if_ten_or_more": {"100 °C": 25, "125 °C": 21}, "C left in broken ligands by its first dose": [7.2, 12, 13, 9.6, 10, 10, 5.7], "at_125_°C_where_the_cycles_give_no_growth": {"left_on_each_nm2": {"Al*": 15, "CHNC(CH3)NC*": 3.5, "Al(N(CH3)3)*": 3.4}, "most_limiting_step": "Ir(Me-amd)(CO)2* → Ir(CH3NC(CH3)NCH2)(CO)2* + H*, in the dose and purge of Ir(Me-amd)(CO)2. Its barrier on the bare face is 0.52 eV. Made ten times faster both ways, it raises the growth a few cycles later from 0.048 to 0.21, the most of 9 tried that pile up no residue. Over the last 20 of 200 more cycles the mean growth is 0.12 with that haste, and 0.033 without."}}, "RPBE": {"outcomes": {"50 to 150 °C": "no growth of Ir, with solid IrAl favoured", "175 °C": "no growth of Ir, with solid IrAl favoured; the co-reactant by itself, from the clean face, goes on depositing its own metal", "200 °C": "unlimited growth, off the film's composition, with solid AlN favoured; the co-reactant by itself, from the clean face, goes on depositing its own metal", "225 °C": "growth, off the film's composition, with solid IrAl favoured; the co-reactant by itself, from the clean face, goes on depositing its own metal", "250 to 325 °C": "the cycles deposit an excess of the co-reactant's metal, off the film's composition, with solid IrAl favoured; the co-reactant by itself, from the clean face, goes on depositing its own metal", "350 °C": "unlimited growth, off the film's composition, with solid AlN favoured; the co-reactant by itself, from the clean face, goes on depositing its own metal", "375 to 650 °C": "the cycles deposit an excess of the co-reactant's metal, with solid IrAl favoured; the co-reactant by itself, from the clean face, goes on depositing its own metal"}, "°C": [100, 150, 200, 250, 300, 350, 400], "Ir in a cycle": [0.0081, 0.034, 0.39, 1.4, 1.2, 0.18, 0.015], "Al in a cycle": [0, 0.13, 4.7, 99, 1300, 11000, 73000], "Ir from the precursor alone, with no sink for its carbon": [0, 0.019, 0.15, 0.12, 0.051, 0.049, 0.048], "Ir from the precursor alone, if its residues can form solids, and its carbon graphite, with no barrier": [0, 0.019, 0.22, 0.42, 1.0], "atoms from AlH3(N(CH3)3) alone, in one dose after a long exposure of the clean face": [0, 0.12, 4.3, 98, 1300, 11000, 73000], "still_changing_in_the_last_cycle": "150 and 275 to 375 °C", "earlier_cycles_that_did_grow_where_the_last_doesn't,_if_ten_or_more": {"175 °C": 14}, "C left in broken ligands by its first dose": [0.79, 1.4, 1.4, 1.7, 1.2, 0.97], "at_175_°C_where_the_cycles_give_no_growth": {"left_on_each_nm2": {"Al*": 16, "Al(N(CH3)3)*": 3.2, "CO*": 3.0, "C*": 0.3}, "most_limiting_step": "CO* → CO(g), in the dose and purge of Ir(Me-amd)(CO)2. Its barrier on the bare face is 1.80 eV. Made ten times faster both ways, it raises the growth a few cycles later from 0.15 to 0.46, the most of 13 tried that pile up no residue. Over the last 20 of 200 more cycles the mean growth is 0.28 with that haste, and 0.15 without."}}, "rev-vdW-DF2, if every adsorbate crowds every other": {"50 to 75 °C": "no growth of Ir, with solid IrAl favoured", "100 to 225 °C": "no growth of Ir, with solid C favoured", "250 °C": "no growth of Ir, with solid AlN favoured", "275 to 650 °C": "no growth of Ir, with solid IrAl favoured"}}, "one_simulated_cycle": {"about": "Cycle 100 of rev-vdW-DF2's simulation at 175 °C, on each nm². Only the largest amounts are given.", "doses": [{"dose": "Ir(Me-amd)(CO)2", "gases_given_off_less_taken_up": {"CO(g)": 0.49, "N(CH3)3(g)": 0.28, "Ir(Me-amd)(CO)2(g)": -0.24, "CH3NC(CH3)NCH2(g)": 0.22, "CH3CN(g)": 0.0082}, "left_after_its_purge": {"Al*": 16, "Al(N(CH3)3)*": 2.6, "CHNC(CH3)NC*": 2.1, "CH*": 1.9, "AlH*": 1.5, "CH3C*": 0.44}}, {"dose": "AlH3(N(CH3)3)", "gases_given_off_less_taken_up": {"H2(g)": 6.1, "AlH3(N(CH3)3)(g)": -4.0, "N(CH3)3(g)": 3.7, "HCN(g)": 0.027, "CH3CN(g)": 0.021}, "left_after_its_purge": {"Al*": 16, "Al(N(CH3)3)*": 2.9, "CHNC(CH3)NC*": 2.0, "CH*": 1.9, "AlH*": 1.0, "CH3C*": 0.47}}]}, "simulated_window_up_to_400_°C": {"rev-vdW-DF2": "none", "r²SCAN+rVV10": "none", "optB88-vdW": "none", "RPBE": "none", "agreement": "No functional has one.", "rev-vdW-DF2, if every adsorbate crowds every other": "none"}}